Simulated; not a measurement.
{"formula": "TaS3", "space_group": "C2/m", "property": "band gap", "method": {"name": "HSE06, without phonons or spin–orbit coupling", "program": "dft", "known_error": "In our tests HSE06 closed several narrow gaps, of up to 0.3 eV, and an optical one of 0.75 eV. A zero can also be false where the real crystal has a lower symmetry."}, "notes": ["The calculation keeps the crystal's symmetry, so it could miss a gap that needs orbitals or charges to order, or atoms to pair."], "values": {"band_gap_eV": 0.0, "band_gap_with_spin_orbit_eV": null}, "measured": ["Measured on TaS3 (phase not stated): optical gap 0.16 eV (charge density wave state, full gap 2Delta, optical conductivity)."], "structure": {"cell": {"a": 20.056, "b": 3.348, "c": 15.172, "beta": 112.26}, "sites": [["Ta", "4i", 0.151, 0, 0.4506], ["Ta", "4i", 0.1512, 0, 0.951], ["Ta", "4i", 0.3276, 0, 0.7883], ["S", "4i", 0.1033, 0, 0.269], ["S", "4i", 0.1029, 0, 0.0849], ["S", "4i", 0.2741, 0, 0.592], ["S", "4i", 0.2689, 0, 0.2599], ["S", "4i", 0.2738, 0, 0.9316], ["S", "4i", 0.3804, 0, 0.1832], ["S", "4i", 0.3795, 0, 0.446], ["S", "4i", 0.4493, 0, 0.1091], ["S", "4i", 0.45, 0, 0.5889]], "relaxed_in": "r²SCAN+rVV10", "starting_structure": "a measured one from the Crystallography Open Database"}, "ground_state": {"method": "r²SCAN+rVV10", "program": "dft", "energy_above_hull_meV_per_atom": 0, "band_gap_eV": 0.0, "band_gap_with_spin_orbit_eV": 0.0, "magnetic_order": "none"}, "notes_on_the_results": {"notes": ["HSE06 with spin–orbit coupling gave no result."]}, "run_times": {"this_property": ["HSE06 single point with band energies (24 atoms, 45 k-points, bands at 8 k-points): 6.1 min on 32 vCPUs (AMD EPYC).", "HSE06 single point (24 atoms, 45 k-points): 3.2 min on 32 vCPUs (AMD EPYC).", "r²SCAN+SOC single point with band energies (24 atoms, 60 k-points, with a search for the band edges over many further k-points): 39 s on 16 vCPUs (AMD EPYC).", "HSE06+SOC single point with band energies, unfinished (24 atoms, 45 k-points, bands at 4 k-points): 10 h on 32 vCPUs (AMD EPYC).", "Together these used 325 vCPU-hours."]}}